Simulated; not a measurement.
{"formula": "Cd2ZnTe3", "space_group": "Cc", "property": "point defect", "of": {"defect": "Co on Zn's site"}, "method": {"name": "r²SCAN+rVV10 supercell at one k-point, searched from several starting structures in PBEsol, corrected for its size, and set against HSE06's band edges", "program": "VASP 6.6.1, with our DFT code for the band edges and the permittivity, and pydefect 0.10.1 for the correction", "known_error": "Twenty-nine levels of Ti to Cu, nearly all in tetrahedral semiconductors, were 0.2 eV from measured ones on average, but both in gaps of over 3.5 eV were 0.8 too high; formation energies were 0.5 eV off for Schottky and Frenkel pairs, nearly all in halides, and a like calculation of neutral oxygen vacancies was 0.8 eV off."}, "notes": ["Charges from +3 to −3 were calculated, in a supercell of 48 atoms whose images lie 11.9 Å apart. There, at one mean-value k-point, away from Γ, VASP relaxed 37 defect structures with PBEsol, and then, with r²SCAN+rVV10, the best at each charge that the defect held. A relaxation stops, often at its first step in the second functional, once it is predicted to gain under 4 meV more in the first or 8 meV in the second, and that gain is counted. One that runs out of steps may have up to 50 meV left. The size correction (after Kumagai and Oba) uses a static permittivity of 10.5 to 10.6 by axis.", "Where Co has a partly filled d or f shell, its levels are less sure, since r²SCAN misplaces such a shell.", "Only the nearest neighbours are listed, so longer bonds may be left out.", "The remaining notes are on the crystal's structure and ground state.", "The gap in r²SCAN+rVV10 is typically 20 to 30% too narrow, by our tests.", "With spin–orbit coupling a gap in r²SCAN+rVV10 is usually too narrow, so it needn't be nearer the real one than the gap without."], "caution": "Some of these results are doubtful; see the notes after them.", "values": {"host_band_gap_eV": 1.76, "stable_charges": [0, -1], "transition_levels": [{"charges": "0/-1", "above_valence_band_eV": 1.44, "below_conduction_band_eV": 0.32}], "formation_energy_with_fermi_level_at_valence_band_top_eV": {"0": 0.4, "-1": 1.84}, "formation_energy_with_fermi_level_in_mid_gap_eV": 0.4, "growth_for_these_energies": {"favours_the_defect": "most", "chemical_potentials_from_elements_at_0_K_eV": {"Co": 0.0, "Zn": -0.78}, "in_equilibrium_with": ["elemental Co", "solid ZnTe from the Materials Project", "solid CoTe₂ from the Materials Project"]}, "unpaired_electrons": {"0": 3, "-1": 2}, "capture_of_a_carrier": {"charge_before": -1, "captures": "hole", "zero_phonon_line_eV": 1.44, "relaxation_energy_eV": 0.16, "mean_phonon_energy_meV": 14, "huang_rhys_factor": 11.7, "classical_barrier_to_nonradiative_capture_eV": 2.54, "emission_peak_if_radiative_eV": 1.28, "emission_width_at_300_K_eV": 0.22}}, "structure": {"cell": {"a": 7.791, "b": 13.542, "c": 7.771, "beta": 109.16}, "sites": [["Cd", "4a", 0, 0.0845, 0], ["Cd", "4a", 0.0022, 0.2542, 0.4994], ["Zn", "4a", 0.0006, 0.4203, 0.9987], ["Te", "4a", 0.1166, 0.4253, 0.3602], ["Te", "4a", 0.1208, 0.2601, 0.8823], ["Te", "4a", 0.1423, 0.0843, 0.3832]], "relaxed_in": "r²SCAN+rVV10", "starting_structure": "a calculated one from the Alexandria database"}, "ground_state": {"method": "r²SCAN+rVV10", "program": "our DFT code", "energy_above_hull_meV_per_atom": 4, "magnetic_order": "none"}, "notes_on_the_results": {"notes": ["Aligned by the mean electrostatic potential, HSE06's valence-band top lies 0.23 eV below r²SCAN+rVV10's, and its conduction-band bottom 0.20 eV above r²SCAN+rVV10's, whose gap is 1.33 eV with the supercell's settings. These values leave out spin–orbit coupling, which narrows the ground state's gap by 0.26 eV. Unless it is said below, a deep level stays put while those edges move, so its depth changes by that edge's shift.", "No positive state was found to be stable in the gap (though the crossing (+3/0) lies only 0.46 eV inside the valence band).", "At a charge of 0, with three unpaired electrons and 88% of the atoms' spin on one Co, it has 4 Te at 2.59 Å, where Zn had 4 Te at 2.64 Å. At a charge of −1, with two unpaired electrons and 97% of the atoms' spin on one Co, it has 4 Te at 2.55 to 2.60 Å, where Zn had 4 Te at 2.64 Å.", "These energies put the crystal 4 meV per atom above its competing phases of other formulas, which is within the functional's error, so it is taken as level with them, which narrows the chemical potentials' range or fixes them.", "At a charge of −1 the defect can capture a hole from the valence-band top, which frees 1.44 eV. The atoms then move, by 3.4 amu^½ Å in mass-weighted distance, and give 0.16 eV to phonons, so the emission peaks at 1.28 eV. Of that relaxation, 0.06 eV is the correction for the cell's size, mostly for the ions' polarisation beyond it. The motion and its forces are only those within the cell. By the forces that set off that motion, the phonons' mean energy is 14 meV, and so the Huang–Rhys factor is 12. That makes the band 0.11 eV wide at half its height in the cold, and 0.22 eV at 300 K. The two states' parabolas cross 2.5 eV up, which is the classical barrier to capture without light. Any error in HSE06's gap passes into these energies. Stiff modes rule the phonons' mean energy, so the Huang–Rhys factor is a lower bound. This isn't the light of a transition within Co's own d or f shells, which wasn't calculated. In our tests in GaN, this method's emission peaks were 0.15 to 0.9 eV too low.", "These numbers aren't settled, and are only for information. With the Fermi level at the valence-band top, the formation energy came out at 1.78 eV at a charge of +3.", "With the Fermi level at the valence-band top, the formation energy is 4.83 eV at a charge of −2 and 7.94 eV at −3. By these runs those charges are never stable, and in a larger cell the defect may not keep them."]}, "run_times": {"this_property": ["Our DFT code, r²SCAN single point, 2 runs (12 atoms): 16 s (3×3×3 k-mesh) and 49 s (108 k-points) on 4 vCPUs (AMD EPYC).", "Our DFT code, r²SCAN single point with band energies (12 atoms, 3×3×3 k-mesh, bands at 80 k-points): 20 s on 16 vCPUs (AMD EPYC).", "Our DFT code, r²SCAN single point with band energies, 2 runs (12 atoms): 19 s (3×3×3 k-mesh, bands at 5 k-points) and 30 s (60 k-points, bands at 4 k-points) on 4 vCPUs.", "Our DFT code, HSE06 single point (12 atoms, 36 k-points): 2.8 min on 16 vCPUs (AMD EPYC).", "Our DFT code, r²SCAN DFPT Γ-point phonons, permittivity and Born charges with their ground state (12 atoms, 4×4×4 k-mesh, 6×6×6 k-mesh for the density and further k-points of its own for the field's response): 3.5 min on 16 vCPUs (AMD EPYC).", "pydefect, finite-size charge corrections, 44 runs: 2 to 3 s each on 4 vCPUs (AMD EPYC), summing to 95 s.", "Its runs, timed or not, include those on the perfect crystal, and any on an element, but not those behind its hull of competing phases."]}}